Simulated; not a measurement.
{"material": "amorphous Si₃₁Al₂₃Sr₂₃Zr₂₃ oxynitride with 44% N", "nominal_atomic_percent": {"Al": 9.76, "N": 25.33, "O": 32.24, "Si": 13.15, "Sr": 9.76, "Zr": 9.76}, "how_its_cells_were_made": "The learned potential PET-MAD-S 1.6 cooled 6 melts of about 100 atoms (starting temperature 3800 to 4500 K) at 84 to 99 K/ps, with its pressure corrected to DFT's, to 45% of their starting temperature, and then to 300 K in a few ps. VASP, in r²SCAN+rVV10 without spin, then relaxed each glass's atoms and volume at 0 K. Springs kept the hot anions from pairing. So fast a quench leaves more disorder than a real glass has, and the composition may really crystallise or unmix.", "cell": "Number 4 of 6. One cell's values scatter about the glass's.", "atoms_in_the_cell": {"Al": 10, "N": 26, "O": 32, "Si": 13, "Sr": 10, "Zr": 10}, "structure": {"method": "A learned potential's quench, last relaxed in r²SCAN+rVV10 by our DFT code.", "cubic_cell_side_angstrom": 11.22, "positions_angstrom": {"Al": [[6.05, 5.52, 8.73], [7.45, 1.52, 3.29], [4.09, 10.04, 10.85], [8.77, 6.71, 6.7], [6.73, 6.23, 4.63], [10.16, 9.44, 6.63], [1.3, 7.04, 3.48], [9.45, 0.97, 5.79], [4.16, 0.81, 2.35], [0.16, 8.12, 1.52]], "N": [[3.21, 3.31, 5.5], [8.81, 8.42, 5.9], [3.09, 8.69, 0.51], [7.69, 11.0, 10.02], [5.09, 7.17, 5.21], [2.03, 7.47, 9.36], [5.2, 4.18, 7.72], [8.56, 5.77, 5.07], [5.98, 2.4, 9.76], [9.83, 9.86, 8.45], [10.18, 6.62, 7.98], [3.63, 2.67, 2.58], [7.78, 1.03, 4.93], [0.29, 8.91, 11.06], [3.02, 6.66, 6.91], [5.33, 3.95, 0.7], [4.2, 8.58, 2.96], [9.89, 4.08, 1.8], [8.28, 8.32, 10.47], [1.35, 8.72, 2.78], [3.94, 0.8, 4.39], [7.17, 5.08, 10.17], [8.39, 0.68, 7.35], [5.93, 10.48, 6.32], [7.44, 6.18, 7.77], [4.51, 0.45, 0.39]], "O": [[1.38, 2.1, 4.2], [7.32, 7.38, 3.38], [5.63, 9.28, 10.32], [1.89, 4.39, 0.17], [0.8, 4.7, 6.35], [0.04, 6.78, 4.68], [10.49, 10.83, 5.61], [0.54, 8.69, 6.67], [2.01, 0.74, 6.52], [4.51, 8.33, 7.86], [7.17, 10.13, 1.13], [2.82, 10.84, 2.28], [7.44, 3.31, 2.88], [8.87, 1.41, 2.16], [10.36, 2.46, 5.69], [4.92, 5.94, 2.65], [2.62, 10.14, 9.77], [10.01, 6.22, 10.76], [0.55, 2.34, 8.25], [9.2, 3.43, 8.14], [4.56, 6.3, 9.39], [5.96, 1.82, 6.86], [3.88, 1.64, 8.23], [9.75, 8.32, 2.2], [9.95, 1.14, 9.55], [10.49, 3.72, 10.16], [3.34, 9.45, 5.83], [5.86, 4.64, 4.75], [2.8, 6.36, 4.02], [6.03, 1.03, 2.42], [7.76, 2.77, 0.34], [0.61, 6.38, 1.91]], "Si": [[6.99, 0.55, 6.39], [7.18, 9.54, 10.8], [1.92, 8.76, 10.47], [3.99, 8.05, 6.28], [5.23, 2.53, 8.22], [4.24, 7.08, 3.63], [8.66, 3.01, 1.72], [8.88, 0.04, 8.83], [2.87, 9.2, 2.14], [3.46, 7.17, 8.53], [6.53, 3.67, 10.77], [3.03, 2.27, 4.14], [10.36, 2.63, 8.97]], "Sr": [[9.62, 10.61, 0.95], [3.6, 6.11, 0.44], [7.65, 3.62, 6.24], [6.17, 9.7, 3.87], [6.87, 8.85, 7.92], [1.49, 10.62, 4.52], [3.35, 2.55, 10.81], [0.97, 11.04, 8.36], [10.64, 4.33, 4.19], [7.95, 6.63, 1.04]], "Zr": [[4.09, 0.34, 6.34], [0.05, 4.87, 0.49], [4.2, 4.92, 6.06], [9.01, 5.21, 9.17], [6.41, 0.9, 0.2], [1.19, 2.66, 6.27], [10.11, 8.12, 9.63], [0.78, 6.69, 6.84], [9.25, 7.55, 4.14], [5.27, 3.87, 2.67]]}}, "density": {"method": "The volume that VASP's r²SCAN+rVV10 gave after the learned potential's quench.", "known_error": "It was 4% from the measured density (root mean square) in 45 oxide glasses and dense films.", "g_per_cm3": 3.88}, "thermal_conductivity": {"method": "Calculated by the harmonic theory of Allen and Feldman, in r²SCAN+rVV10 without spin, by our plane-wave PAW DFT code. That relaxed the cell's atoms again at its volume, to 0.003 eV/Å, and found its force constants by perturbation theory, at 500 eV and Γ. They were interpolated to 4×4×4 wavevectors, with the long-ranged forces of the Born charges. A mode's diffusivity sums its couplings to the others by the heat flux, and we gave that sum's delta function a Gaussian's standard deviation of 1.3 meV, which is four spacings of the lower half of the modes. The modes have Bose–Einstein statistics, and the structure is frozen at every temperature. Anharmonicity, the long free paths of sound waves, any electrons' heat and a film's interfaces are left out.", "known_error": "It usually reads low, and it failed its check on films. For about 55 bulk oxide glasses at room temperature, it gave a median 0.8 of the measured value, and 0.65 to 1.1 for eight in ten. About a quarter of those were measured as diffusivities, which we multiplied by our own heat capacities. For 19 oxide and nitride films the median was 0.8 too, but that range was 0.5 to 1.6, and it predicted the changes between one laboratory's films no better than assuming none. In–Zn and In–Ga–Zn oxides read 0.45 to 0.75, and no oxide of Hf or Zr could be checked. Other temperatures are nearly unchecked, and the cold values can be much lower still, as Si₃N₄'s was at 100 K.", "at_300_k_w_per_m_k": 0.741, "along_x_y_and_z_at_300_k_w_per_m_k": [0.756, 0.71, 0.758], "by_temperature_w_per_m_k": {"100 K": 0.385, "150 K": 0.523, "200 K": 0.62, "250 K": 0.69, "300 K": 0.741, "400 K": 0.809, "500 K": 0.848, "600 K": 0.873}}, "dielectric_response": {"method": "Perturbation theory in r²SCAN+rVV10 by our DFT code, on a shifted 2×2×2 mesh, with the ions' part from the harmonic modes at Γ. One soft mode can dominate that part in a cell.", "known_error": "These weren't themselves checked against measurements. In 356 oxide cells both constants were a median 2% above those of a method in VASP, whose static constant erred by about 25% against measured oxides. That one was 1.6 to 1.8 times too high for five of nine films with much La or Zr, and only 0.4 to 0.6 of the four highest measured constants, those of Nb₂O₅, SrTa₂O₆, LaLuO₃ and a bismuth borate.", "electronic_dielectric_constant": 3.84, "static_dielectric_constant": 12.3, "mean_born_charges_e": {"Al": 2.58, "N": -2.54, "O": -2.16, "Si": 3.1, "Sr": 2.53, "Zr": 4.36}}, "run_times": ["r²SCAN+rVV10 relaxation, perturbation theory with a field and Allen–Feldman sums in our DFT code (101 atoms): 580 s on 16 vCPUs (AMD EPYC)."]}